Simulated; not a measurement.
{"formula": "Sr3(PO4)2", "space_group": "R-3m", "property": "lattice thermal conductivity", "of": {"temperature_K": 300}, "method": {"name": "the phonons' Boltzmann equation with three-phonon, four-phonon and isotope scattering, and wave-like tunnelling between branches, on forces from r²SCAN", "program": "The DFT code, and phono3py 4.13, with our own scripts for the force constants, the four-phonon rates and the isotopes' scattering", "known_error": "In our test of r²SCAN near 300 K on 44 crystals that are bonded in three dimensions, it lay typically 13% above single crystals' measured values and 50% above polycrystals', and one in ten was off by a factor of 2. Our first tests had four-phonon rates from the quartic constants alone. With this record's method, on r²SCAN's or r²SCAN+rVV10's forces from the DFT code, 68 crystals' conductivities near 300 K lay a median of 12% above their measured values, and missed them by a factor of 1.3 on average. Most of those have no molecular ion."}, "notes": ["The conductivity is a mean over directions, for the perfect lattice as it is at 0 K, whether or not that survives to this temperature.", "The force constants were fitted to the forces in 88 randomly displaced supercells, with Born charges found by perturbation theory with r²SCAN.", "The strongest bonds set the cubic forces' share, which says little of a loosely held atom.", "The carriers' medians are weighted by the heat that each mode carries, and that of the free path needn't be the product of the other two. These medians follow whichever modes still carry the heat, so more scattering can raise them.", "Branches are counted from the lowest at each wavevector.", "The phonons' mesh has 729 wavevectors, and a listed mode's share of the heat is that of all its equivalent wavevectors together. The modes nearest Γ also stand for the longer waves that the mesh misses, so their shares, and those of the lowest frequencies, depend on the mesh. The four-phonon rates are sampled at random, so the lifetime and share of a mode that is scattered mostly that way can be far off.", "Tunnelling between branches is in the conductivity, and is left out of the shares of the heat and of the medians.", "The grains' walls are taken to scatter every phonon. The values by axis within one grain have the bulk crystal's tunnelling.", "An element's sites are numbered in the order in which the structure lists them.", "Wavevectors q are in the reciprocal axes of the conventional cell.", "The remaining notes are on the crystal's structure and ground state.", "The gap in r²SCAN is typically 20 to 30% too narrow, by our tests."], "values": {"conductivity_W_per_m_K": 2.0, "conductivity_by_axis_W_per_m_K": {"a": 1.9, "b": 1.9, "c": 2.2}, "isotopically_pure_conductivity_W_per_m_K": 2.0, "conductivity_in_100_nm_grains_W_per_m_K": 1.8, "conductivity_by_axis_within_one_100_nm_grain_W_per_m_K": {"a": 1.7, "b": 1.7, "c": 2.0}, "frequency_below_which_heat_is_carried_in_100_nm_grains_cm-1": {"50%": 92, "90%": 228}, "percent_of_heat_by_the_lowest_three_branches_in_100_nm_grains": 45, "lattice_thermal_diffusivity_mm2_per_s": 0.89, "isochoric_heat_capacity_MJ_per_m3_K": 2.28, "heat_carriers": {"median_free_path_nm": 5.2, "median_speed_km_per_s": 2.7, "median_lifetime_ps": 1.9, "percent_of_heat_capacity_that_carries_half_the_heat": 1.7}, "frequency_below_which_heat_is_carried_cm-1": {"50%": 79, "90%": 212}, "percent_of_heat_by_frequency_cm-1": {"0 to 50": 34, "50 to 100": 27, "100 to 150": 18, "150 to 200": 10, "200 to 250": 4, "250 to 300": 1, "300 to 350": 0, "350 to 400": 0, "400 to 450": 1, "450 to 500": 0, "over 500": 5}, "percent_of_heat_by_branch": {"1": 11, "2": 25, "3": 15, "4": 5, "5": 9, "6": 6, "7 to 39": 28}, "modes_that_carry_the_most_heat": [{"branch": 3, "at": "q = (1/9, 0, 0)", "equivalent_wavevectors": 6, "frequency_cm-1": 46, "speed_km_per_s": 5.6, "lifetime_ps": 8.3, "percent_of_heat": 6.2}, {"branch": 2, "at": "q = (1/9, 0, 0)", "equivalent_wavevectors": 6, "frequency_cm-1": 26, "speed_km_per_s": 3.4, "lifetime_ps": 17, "percent_of_heat": 4.6}, {"branch": 2, "at": "q = (1/9, 0, 1/3)", "equivalent_wavevectors": 6, "frequency_cm-1": 35, "speed_km_per_s": 3.5, "lifetime_ps": 14, "percent_of_heat": 3.3}, {"branch": 2, "at": "q = (0, 1/9, 1/3)", "equivalent_wavevectors": 6, "frequency_cm-1": 34, "speed_km_per_s": 3.5, "lifetime_ps": 14, "percent_of_heat": 3.2}, {"branch": 1, "at": "q = (1/9, 0, 0)", "equivalent_wavevectors": 6, "frequency_cm-1": 24, "speed_km_per_s": 2.9, "lifetime_ps": 12, "percent_of_heat": 2.6}, {"branch": 3, "at": "q = (0, 0, 1/3)", "equivalent_wavevectors": 2, "frequency_cm-1": 37, "speed_km_per_s": 6.5, "lifetime_ps": 9.2, "percent_of_heat": 2.1}, {"branch": 1, "at": "q = (1/9, 0, 1/3)", "equivalent_wavevectors": 6, "frequency_cm-1": 33, "speed_km_per_s": 3.2, "lifetime_ps": 9.1, "percent_of_heat": 1.8}, {"branch": 3, "at": "q = (0, 1/9, 1/3)", "equivalent_wavevectors": 6, "frequency_cm-1": 59, "speed_km_per_s": 5.8, "lifetime_ps": 2.7, "percent_of_heat": 1.7}], "heat_capacity_weighted_anharmonic_linewidth_percent_of_frequency": 3.1, "cubic_forces_at_classical_thermal_displacements_percent_of_harmonic": 14, "four_phonon_percent_of_heat_carrying_phonons_scattering": 22, "tunnelling_percent_of_conductivity": 16}, "structure": {"cell": {"a": 5.391, "c": 19.821}, "sites": [["Sr", "3a", 0, 0, 0], ["Sr", "6c", 0, 0, 0.2066], ["P", "6c", 0, 0, 0.4067], ["O", "6c", 0, 0, 0.3294], ["O", "18h", 0.156, 0.844, 0.5668]], "relaxed_in": "r²SCAN", "starting_structure": "a measured one from the Crystallography Open Database"}, "ground_state": {"method": "r²SCAN", "program": "dft", "energy_above_hull_meV_per_atom": 0, "magnetic_order": "none"}, "notes_on_the_results": {"notes": ["The isotopes' scattering is by Tamura's formula, with each atom's density of modes from our own sum over 25,641 wavevectors, in place of phono3py's widths.", "The four-phonon rates are our own sum of the golden rule. Beside the quartic constants, their amplitude has the cubic ones in second order, which cancel much of the quartic term where stiff bonds swing.", "Resonances, which the three-phonon rates already count, are subtracted from the four-phonon ones, and a rate that then falls below zero is set to zero.", "The conductivity along c may not be converged, since the mesh of phonons has no more wavevectors along c than the coarser one that checks it.", "The conductivity would be 34% higher without four-phonon scattering, and unchanged in the relaxation-time approximation.", "Our own correction for the longest sound waves, which phono3py's mesh samples poorly, gives 10% of the conductivity.", "Tunnelling isn't calculated again for the mean values without four-phonon scattering, with one isotope of each element and in grains, but is held at 0.33 W/(m K).", "By the fitted force constants, the lowest optical mode at Γ is 65 cm⁻¹, moving the atoms mostly perpendicular to c, with 65% of its kinetic energy on Sr (61% on Sr1) and 33% on O (25% on O1); and the lowest mode of the waves that double the cell, at q = (0, 0, 3/2), is 51 cm⁻¹, moving the atoms mostly perpendicular to c, with 55% of its kinetic energy on Sr (55% on Sr1) and 42% on O (31% on O1 and 12% on O2).", "A separate calculation of its harmonic spectrum, by frozen waves, found no imaginary mode at its own wavevectors."]}, "run_times": {"this_property": ["Drawing of randomly displaced supercells: 2 s on 4 vCPUs (AMD EPYC).", "r²SCAN single point, 48 runs: from 7 s (39 atoms, 2×2×2 k-mesh) to 23 s (52 atoms, 6 k-points) on 4 vCPUs (AMD EPYC), summing to 15 min.", "r²SCAN single point, 44 runs: from 7 s (65 atoms, 6 k-points) to 16 s (65 atoms, 12 k-points) on 16 vCPUs (AMD EPYC), summing to 8.1 min.", "r²SCAN DFPT permittivity and Born charges with their ground state (13 atoms, 108 k-points, further k-points of its own for the field's response): 9 s on 16 vCPUs (AMD EPYC).", "phono3py and our own script, phonon Boltzmann transport with three-phonon scattering and randomly sampled four-phonon processes, after a fit of force constants to given forces (13 atoms, 729 three-phonon q-points): 13 min on 16 vCPUs (AMD EPYC).", "Together these used 6.8 vCPU-hours."]}}